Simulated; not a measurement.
{"formula": "CaB3O3(OH)5·4H2O", "space_group": "P2_1/c", "property": "relaxed structure and ground state", "method": {"name": "optB86b-vdW", "program": "VASP 6.6.1", "in_general": "The crystal is relaxed with density functional theory in VASP, a plane-wave PAW code, using optB86b-vdW, a nonlocal van der Waals functional, with spin. DFT starts from a learned potential's guess (PET-MAD or PET-OMat) where that lies near the starting structure, and from the starting structure too where the guess goes far. A few collinear magnetic orders are tried wherever a moment survives, and the relaxation keeps the starting symmetry unless such an order lowers it. All this is at 0 K, for perfectly ordered crystals, without zero-point energy, spin–orbit coupling or a Hubbard U. VASP gives the energies, forces and stresses, and our own optimiser moves the atoms and the cell, with the stress corrected for the finite cutoff."}, "caution": "Some of these results are doubtful; see the notes after them.", "structure": {"cell": {"a": 8.339, "b": 11.357, "c": 10.907, "beta": 113.22}, "sites": [["Ca", "4e", 0.1404, 0.1422, 0.0189], ["H", "4e", 0.039, 0.7024, 0.7983], ["H", "4e", 0.2007, 0.72, 0.0267], ["H", "4e", 0.1977, 0.0494, 0.4214], ["H", "4e", 0.167, 0.0989, 0.5915], ["H", "4e", 0.285, 0.1024, 0.2893], ["H", "4e", 0.3353, 0.5967, 0.6519], ["H", "4e", 0.3494, 0.5891, 0.849], ["H", "4e", 0.3498, 0.1431, 0.5931], ["H", "4e", 0.3817, 0.0786, 0.8964], ["H", "4e", 0.3731, 0.7238, 0.8323], ["H", "4e", 0.3425, 0.2369, 0.3092], ["H", "4e", 0.4502, 0.6362, 0.1954], ["H", "4e", 0.5023, 0.6504, 0.4837], ["B", "4e", 0.015, 0.527, 0.7507], ["B", "4e", 0.1885, 0.6094, 0.4448], ["B", "4e", 0.2394, 0.5814, 0.231], ["O", "4e", 0.0029, 0.653, 0.7174], ["O", "4e", 0.0354, 0.5347, 0.3778], ["O", "4e", 0.1025, -0.0049, 0.6805], ["O", "4e", 0.1177, 0.7242, 0.4637], ["O", "4e", 0.1958, 0.4959, 0.8425], ["O", "4e", 0.2204, 0.15, 0.5433], ["O", "4e", 0.294, 0.6261, 0.3594], ["O", "4e", 0.3256, 0.6098, 0.1498], ["O", "4e", 0.2996, 0.5499, 0.569], ["O", "4e", 0.3371, 0.1678, 0.252], ["O", "4e", 0.3815, 0.1535, 0.9405], ["O", "4e", 0.4256, 0.6472, 0.8269]], "relaxed_in": "optB86b-vdW", "starting_structure": "one from the Crystallography Open Database (Clark, Acta Crystallographica, 1959, doi:10.1107/S0365110X59000457), to which we added H by geometry", "before_relaxation": {"space_group": "P2_1/c", "cell": {"a": 8.405, "b": 12.06, "c": 10.63, "beta": 114}, "sites": [["Ca", "4e", 0.16, 0.129, 0.022], ["H", "4e", 0.0565, 0.7186, 0.7778], ["H", "4e", 0.154, 0.7328, 0.0218], ["H", "4e", 0.2016, 0.0012, 0.4505], ["H", "4e", 0.2063, 0.1214, 0.6147], ["H", "4e", 0.2621, 0.113, 0.2819], ["H", "4e", 0.3215, 0.5918, 0.6401], ["H", "4e", 0.3351, 0.6268, 0.8426], ["H", "4e", 0.3404, 0.1774, 0.5594], ["H", "4e", 0.3449, 0.0835, 0.882], ["H", "4e", 0.3817, 0.7485, 0.8033], ["H", "4e", 0.3879, 0.2204, 0.3163], ["H", "4e", 0.4121, 0.5927, 0.134], ["H", "4e", 0.4874, 0.6446, 0.5036], ["B", "4e", 0.024, 0.533, 0.768], ["B", "4e", 0.165, 0.608, 0.427], ["B", "4e", 0.211, 0.578, 0.206], ["O", "4e", 0.01, 0.652, 0.72], ["O", "4e", 0.018, 0.532, 0.361], ["O", "4e", 0.081, 0.01, 0.664], ["O", "4e", 0.088, 0.708, 0.457], ["O", "4e", 0.213, 0.514, 0.863], ["O", "4e", 0.216, 0.166, 0.54], ["O", "4e", 0.248, 0.631, 0.326], ["O", "4e", 0.29, 0.601, 0.123], ["O", "4e", 0.296, 0.56, 0.548], ["O", "4e", 0.356, 0.15, 0.264], ["O", "4e", 0.385, 0.149, 0.943], ["O", "4e", 0.414, 0.669, 0.812]]}}, "values": {"volume_Å3_per_atom": 8.18, "density_g_per_cm3": 1.94, "formation_energy_eV_per_atom": -1.61, "band_gap_eV": 5.2, "least_direct_gap_eV": 5.2, "magnetic_order": "none"}, "notes_on_the_results": {"notes": ["Relaxed CaB₃O₃(OH)₅·4H₂O: space group P2_1/c, 116 atoms in the primitive cell, 8.18 Å³ per atom, 1.94 g/cm³", "Neighbours: Ca has 8 O at 2.38 to 2.50 Å. H1, H2, H6, H10, H11 and H13 have 1 O at 0.99 to 1.00 Å, and face 1 O at 1.75 to 1.89 Å (O–H···O 165 to 174°). H3, H4, H5, H7, H8 and H12 have 1 O at 1.00 to 1.02 Å, and face 1 O at 1.57 to 1.74 Å (O–H···O 165 to 177°). H9 has 1 O at 0.98 Å, and faces 1 O at 2.42 Å (O–H···O 149°). B1 and B2 have 4 O at 1.47 to 1.53 Å. B3 has 3 O (1 at 1.37, 1 at 1.38 and 1 at 1.39 Å). O1, O4 and O9 have 1 H at 0.99 Å, 1 B at 1.47 to 1.48 Å and 1 Ca at 2.38 to 2.50 Å. O2 has 2 B at 1.47 Å (128° apart) and 2 Ca at 2.47 and 2.49 Å. O3 and O7 have 2 B at 1.37 to 1.53 Å (122 to 124° apart). O5 and O8 have 1 H at 1.00 Å and 1 B at 1.38 to 1.49 Å. O6, O10 and O11 have 2 H at 0.98 to 1.02 Å (101 to 106° apart) and 1 Ca at 2.44 to 2.48 Å. O12 has 2 H at 0.99 and 1.01 Å (103° apart). The shortest Ca–Ca distance is 3.91 Å.", "The strongest bonds, judged by their lengths, form separate Ca₂H₂₂B₆O₂₂ and H₂O groups, and the shortest contact between those is H–O at 1.64 Å. Between atoms other than H it is O–O at 2.63 Å.", "DFT ends in this structure from the starting structure. From a learned potential's guess it ends with 100 of the 116 atoms over 0.15 Å from their places here, by up to 0.99 Å for H, in a cell that is strained by up to 6%. That is 302 meV lower for all 116 atoms together, though on another k-mesh.", "Formation energy: −1.610 eV per atom, from fcc Ca (space group Fm-3m), H₂ molecules, α-rhombohedral B (space group R-3m) and O₂ molecules.", "Magnetism: no moments survive from a start with parallel spins.", "Band gap (optB86b-vdW): 5.20 eV, direct, at Γ."]}, "run_times": {"this_calculation": ["The learned potential PET-MAD, first guess at the structure, which DFT may not use (116 atoms): 77 s on 4 vCPUs (AMD EPYC).", "VASP, optB86b-vdW single point, 2 runs (116 atoms, 6 k-points, spin-polarised, light settings): 9.5 to 11 min each on 32 vCPUs (Intel Xeon).", "The learned potential PET-OMat, finite-difference Hessian to precondition DFT's relaxation, 6 runs (116 atoms): 49 to 64 s each on 4 vCPUs (AMD EPYC), summing to 5.7 min.", "VASP, optB86b-vdW relaxation, 5 runs (116 atoms): from 13 min (4 k-points, 3 steps) to 47 min (24 k-points, 3 steps) on 32 vCPUs, summing to 2.8 h.", "VASP, optB86b-vdW relaxation, unconverged (116 atoms, 4 k-points, 26 steps): 1.8 h on 32 vCPUs (AMD EPYC).", "VASP, optB86b-vdW single point with band energies (116 atoms, 12 k-points, bands at 60 k-points): 60 min on 32 vCPUs (AMD EPYC).", "Together these used 191 vCPU-hours."]}}